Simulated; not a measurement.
{"formula": "PrP3O9·3H2O", "space_group": "P-6", "property": "surface energy and band edges", "of": {"face": "(1 0 -1 1)", "terminations": ["H (out of PO2H), with O at 0.73 Å, O at 0.91 Å, H at 1.04 Å and P at 2.12 Å beneath it as cut", "O, with H at 0.54 Å, O at 1.08 Å, PO2 (out of PO2H) at 1.33 Å and H at 1.58 Å beneath it as cut"]}, "method": {"name": "r²SCAN on a slab", "program": "our DFT code"}, "notes": ["The cut isn't flat, but goes round some atoms.", "The slab's two sides differ, so its energy and stress are their means, and any pair of numbers is in the order of the terminations.", "The slab is bare and stoichiometric. A learned potential (PET-OMat) chose its cut.", "The remaining notes are on the crystal's structure and ground state.", "Pr is calculated as trivalent, with its 4f electrons held in the core, so their moment and levels are left out. Its PAW file is pslibrary's, regenerated with an added f projector that was set by agreement with VASP.", "Pr's filled 4f level can really lie above the anions' bands, and narrow the gap greatly.", "The gap in r²SCAN is usually too narrow, unless a real 4f level lies inside it."], "caution": "Some of these results are doubtful; see the notes after them.", "structure": {"cell": {"a": 6.672, "c": 6.137}, "sites": [["Pr", "1a", 0, 0, 0], ["H", "6l", 0.0402, 0.4929, 0.1242], ["P", "3k", 0.386, 0.279, 0.5], ["O", "3j", 0.0325, 0.3999, 0], ["O", "3k", 0.476, 0.0974, 0.5], ["O", "6l", 0.2668, 0.2617, 0.2905]], "relaxed_in": "r²SCAN", "starting_structure": "a calculated one from the Materials Project", "slab": {"atoms": 110, "thickness_A": 21.0, "surface_cell": {"a": 6.67, "b": 9.07, "gamma": 68.4}}}, "values": {"mean_surface_energy_J_per_m2": null, "ionisation_energy_eV": null, "electron_affinity_eV": null}, "ground_state": {"method": "r²SCAN", "program": "our DFT code", "energy_above_hull_meV_per_atom": 30, "magnetic_order_without_4f_moments": "none"}, "notes_on_the_results": {"notes": ["As cut, the slab has an electric field inside, from a polar cut or from charge that passes between its sides, and it wasn't relaxed. Another termination of this face needn't have one. Such a field tilts a slab's levels, and makes its energy depend on its thickness. So its figures are unreliable, and none is given as a value.", "The cut breaks 5.3 Pr–O (2.51 Å) bonds per nm², besides 5.3 H···O (2.05 Å) hydrogen bonds, for the two new faces together."], "on_the_method": {"known_error": "None applies, since it gives no value."}}, "run_times": {"this_property": ["The learned potential PET-OMat, first guess at the structure, which DFT may not use (22 atoms): 18 s on 4 vCPUs (AMD EPYC).", "The learned potential PET-OMat, screening and relaxations of candidate slabs, 4 runs (at most 128 atoms): from 3.5 min (1 face) to 14 min (12 faces) on 16 vCPUs, summing to 26 min.", "Our DFT code, r²SCAN single point, 11 runs: from 8 s (22 atoms, 66 k-points) to 7.9 min (132 atoms, 36 k-points, cell with vacuum) on 16 vCPUs (AMD EPYC), summing to 21 min.", "Our DFT code, r²SCAN single point, 3 runs (22 atoms): from 10 s (54 k-points) to 24 s (60 k-points) on 4 vCPUs (AMD EPYC), summing to 54 s.", "Our DFT code, r²SCAN relaxation in a fixed cell, 2 runs (cell with vacuum): 71 s (110 atoms, 4 k-points, 9 steps) and 2.9 min (88 atoms, 6 k-points, 24 steps) on 16 vCPUs (AMD EPYC).", "Our DFT code, r²SCAN single point with band energies, 2 runs (22 atoms, bands at 1 k-point): 6 s (3×3×3 k-mesh) and 12 s (36 k-points) on 4 vCPUs (AMD EPYC).", "Our DFT code, HSE06 single point with band energies (22 atoms, 3×3×3 k-mesh, bands at 2 k-points): 38 s on 16 vCPUs (AMD EPYC).", "Together these used 14 vCPU-hours.", "These runs were for 4 cuts of its faces together."]}}